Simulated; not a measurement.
{"formula": "Hg6TiAs4Cl7", "space_group": "Pa-3", "property": "magnetic ground state among collinear orders", "method": {"name": "r²SCAN+rVV10", "program": "dft", "known_error": "On insulators without a U in our tests, it told rightly whether a magnet has a net moment or is an antiferromagnet in 124 of 135, missed measured ordered moments by 0.4 μB on average, and gave an order to 9 of 22 that really have none. Its competing phases and elements may have used any of our builds. Put on one zero, their energies agreed within 0.13 meV per atom in nine of ten, but about one magnetic run in fifty ended in another state."}, "notes": ["The moments are spins alone, and a site's is that within a sphere whose radius is about 0.4 of its atom's shortest bond.", "The values with spin–orbit coupling rest on a further run, with no atom moved and the spins started along c. All the others leave it out.", "Without a U, the gap in r²SCAN+rVV10 of a compound with moments on an open d shell can be several times too narrow."], "caution": "Some of these results are doubtful; see the notes after them.", "values": {"magnetic_order": "antiferromagnetic", "kind_of_order_is_decided_in_this_method": true, "net_moment_μB_per_formula_unit": 0.0, "site_moments_μB": {"Ti": [0.79, -0.79]}, "with_spin_orbit": {"sizes_of_spin_moments_μB": {"Ti": 0.79}}, "without_it_on_the_same_k_points": {"sizes_of_spin_moments_μB": {"Ti": 0.79}}, "list_of_orders": [{"order": "spins opposed in half of the Ti–Ti pairs at 8.56 Å", "energy_meV_per_magnetic_atom": -4.8}, {"order": "spins opposed in 1/3 of the Ti–Ti pairs at 8.56 Å", "energy_meV_per_magnetic_atom": -4.7}, {"order": "the ground state's order (spins opposed in 2/3 of the Ti–Ti pairs at 8.56 Å)", "energy_meV_per_magnetic_atom": -4.3}, {"order": "parallel spins", "energy_meV_per_magnetic_atom": 0}]}, "structure": {"cell": {"a": 12.104}, "sites": [["Hg", "24d", 0.0474, 0.1847, 0.6984], ["Ti", "4a", 0, 0, 0], ["As", "8c", 0.2341, 0.2341, 0.2341], ["As", "8c", 0.3492, 0.3492, 0.3492], ["Cl", "4b", 0.5, 0.5, 0.5], ["Cl", "24d", 0.04, 0.5478, 0.3089]], "relaxed_in": "r²SCAN+rVV10", "starting_structure": "a calculated one from the Materials Project"}, "ground_state": {"method": "r²SCAN+rVV10", "program": "dft", "energy_above_hull_meV_per_atom": 0}, "notes_on_the_results": {"notes": ["By their coarse meshes of k-points, the list's energies can be several meV off.", "Spins are opposed in 2/3 of the Ti–Ti pairs at 8.56 Å and in none at 12.10 Å. The spins form alternating (100) layers, 6.1 Å apart. With its spins parallel, the net moment is 1.00 μB per formula unit, which counts the spin outside the spheres too.", "This is the lowest state found from five collinear starts. The list's distances and energies, per Ti, are from rougher runs with fewer k-points, on the structure relaxed from parallel spins. With the two compared states relaxed and with the full k-points, this state lies 7.2 meV per Ti below parallel spins. The list leaves out the state without moments, which lies at +386.", "In its magnetic order, a distortion shifts atoms by up to 0.02 Å, which is averaged out in the structure that is given.", "The ground state's band edges weren't searched for again with spin–orbit coupling, so its gap with that may be too wide."]}}